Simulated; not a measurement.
{"property": "capture of carriers at a defect's level", "host": "zinc-blende GaAs", "formula": "GaAs", "space_group": "F-43m", "defect": "Sb on a site of Ga", "symbol": "Sb_Ga", "level": "(+1/0)", "series": ["Capture at the levels of Sb_Ga in zinc-blende GaAs", "Capture at the (+1/0) level of Sb_Ga in zinc-blende GaAs, alone and with a neighbouring defect", "Capture at the (+1/0) level of defects on a site of Ga in zinc-blende GaAs", "Capture at the (+1/0) level of Sb on a cation's site, in several hosts"], "method": "Every value is calculated by DFT, and not measured, in our plane-wave PAW DFT code. Each is under its method's name: the screened hybrid HSE06; DD-r²SCAN, which is r²SCAN with a share of 1/ε∞ = 0.086 of unscreened exact exchange; the middle-range hybrid HISS; or plain r²SCAN, whose gap is too narrow. The cell has 216 sites, on r²SCAN's lattice, with one mean-value k-point and smooth cutoffs centred on 300 eV (HSE06 and HISS) and 360 eV (DD-r²SCAN and r²SCAN). The defect's runs and the band edges take large frozen cores for As. Each charge's start came from a search of many sites, shapes and spins in r²SCAN and HSE06. HSE06 relaxed those starts. To find two states that a downhill path joins, one charge's structure is then given the other charge and relaxed. Each method relaxed both states at those spins, and followed each along the line through the minima, with closed shells kept unpolarised. Lower electronic states were searched for at both minima's structures, and not at the other points. The points take a looser SCF tolerance than the default, which moved a test's energy by under 0.2 meV. Where the carrier leaves its orbital on the defect, the difference of the two curves is extended as a straight line. Levels have Kumagai and Oba's correction (Phys. Rev. B 89, 195205), and count from that method's own band edges. The ions beyond the cell are added, as a second vibration that a point charge displaces, to the relaxation energies, Huang–Rhys factors, light, barriers and cross-sections. Cross-sections follow Alkauskas, Yan and Van de Walle (Phys. Rev. B 90, 075202), on each method's anharmonic curves. All take HSE06's electron–phonon coupling with the bands within 26 meV of the edge, uncorrected for the cell's charge, and a point charge's Sommerfeld factor at HSE06's harmonic mean mass. That analysis is by our own code. There is no spin–orbit coupling, dispersion term, vibrational entropy or narrowing of the gap by vibrations.", "lab_check": {"result": "This kind missed most of the marks that were set before it was compared with measurements. Only its levels passed. The figures are HSE06's, mostly for Si, Ge and GaN, and no gate oxide or silicon nitride was checked.", "levels": "Passed in HSE06 and DD-r²SCAN, and missed in the other two. 55 of 57 were found, and missed by 0.13 eV on average (10% of the gap), and by up to 0.67. DD-r²SCAN's missed by 0.13, HISS's by 0.18 and r²SCAN's by 0.28. Differences within a host missed by 0.14 eV, which is 90% of their mean size, though those over 0.2 eV had the right sign in 93% of pairs. The only three in oxides (Ga₂O₃ and ZnO) were all about 0.4 eV too shallow (34 to 71% of their depth). HSE06's gaps of GaN and AlN are 8% too narrow, and the other hybrids' 5 to 16% too wide. Oxides' gaps may be further off.", "relaxation_energies": "Missed. 20 were too large by 0.17 eV on average (53% of the measured mean), as an offset and not a factor, and the other hybrids' were larger still. In GaN about 0.07 eV of that comes from how the measured ones are defined. Changes within a host were good to 28%, and those over 0.1 eV had the right sign in 96% of pairs. Ten phonon energies were 37% too low, largely as they leave out the ions beyond the cell.", "light": "Missed. All 16 energies were too low, by 0.45 eV on average (17%; DD-r²SCAN's missed by 12% and HISS's by 11%) and by up to 1.3 in ZnO, though changes over 0.2 eV within a host all had the right sign. Ten widths in GaN were within 11% on average, but their order was unreliable.", "cross_sections": "Missed badly. 30 of 44 got a value. The 16 that release under three times their relaxation energy were off by a median factor of 10, and by up to 10⁵. The other 14 were off by a median factor of about 6,000, and by up to 10¹⁰ or more, nearly all too low, as were all 7 at attractive centres.", "barriers": "Missed. The cross-sections' own had a value for only 11, which missed by 0.02 eV on average, or as much as their size. Of the 16 classical barriers on the curves, 8 were under 0.1 eV, and the rest were 0.12 to 2.3 eV. So a high barrier or a small cross-section here doesn't show that the real capture is slow."}, "known_error": "A random sample, of 69 levels of 25 defects, was repeated in HSE06 in a cell about twice as large, at one k-point. In gaps over 2 eV the levels moved by 0.3% of the gap on average, the relaxation energies by 1.5% of their mean and the barriers by 5% of theirs. In narrower gaps those were 1.3%, 7% and 27%, the last mostly in a few cases. Cross-sections typically moved under twofold, but at worst by over 10⁵ (in Ge). By the later, fuller set of those repeats, about one in nine distances between the minima, and one in seven Huang–Rhys factors, moved by 10% or more. Searching 26 crossings in all coordinates changed their barriers by about 20% of their mean, and lowered 5 by over 0.1 eV. In a small cell, VASP's HSE06 repeated 172 sums of the two relaxation energies to 0.3% of their mean in the wider gaps, and to 0.5% in the narrower. In one more it ended in another electronic state, and was 55% higher. A barrier that rests on an extended curve is rough. Searching 47 defects again, with three times the random moves, found a state that was over 0.1 eV lower at 5 of their 154 stable charges (3%), all in oxides.", "definitions": "Q is the mass-weighted distance along the straight line from the higher charge's minimum (x = 0) to the lower's (x = 1). A charge's relaxation energy is its energy at the other's structure above its own minimum. Its phonon energy is from the cell's curvature along Q about that minimum, and its Huang–Rhys factor counts the phonons in its relaxation. A barrier on the curves is the least classical energy at which the two states meet, with the carrier at its band's edge. Tunnelling or a crossing off the line can make a real activation energy far lower, and a repulsive centre's field adds to it. Marcus's is (released − λ)²/4λ, for the mean relaxation energy λ, where the two are within twofold. A capture is inverted if it releases more than the final charge's relaxation energy. Light's energies are vertical ones, between the level and that band's edge. They're given where they lie in the gap and both charges keep the carrier on the defect, and don't show that it glows. A width is at half height, for a Gaussian. It takes one vibration along the line for all those in the cell, and so is narrower than they would give wherever soft and stiff ones both take part. A cross-section is for direct capture by many phonons alone, into one final structure, and is the coefficient over √(3kT/m), with the density-of-states mass. It leaves out capture through excited or hydrogen-like states, other vibrations, Auger capture and light, so a real one can be far larger. The carrier is taken to be in its band, though many oxides trap holes by themselves. A host's atom between the sites, with an empty site beside it, has sometimes just swung aside by about 1 Å, with its bonds whole. A small v is a vacancy.", "notes_with_values_in_HSE06_unless_they_name_another_method": ["Some of these results are doubtful; see the notes after them."], "band_gap_eV": {"HSE06": 1.35, "DD-r²SCAN": 1.35, "HISS": 1.72, "r²SCAN": 0.96}, "level_above_valence_band_eV": {"HSE06": 1.11, "DD-r²SCAN": 1.1, "HISS": 1.35, "r²SCAN": 0.86}, "distance_between_the_minima_u½Å": {"HSE06": 4.23, "DD-r²SCAN": 2.85, "HISS": 3.51, "r²SCAN": 2.68}, "longest_move_of_an_atom_Å": {"HSE06": 0.21, "DD-r²SCAN": 0.12, "HISS": 0.16, "r²SCAN": 0.11}, "part_of_each_relaxation_energy_from_ions_beyond_the_cell_eV": 0.01, "states": [{"charge": 1, "net_spin_μB": 1, "structure_in_HSE06": "One Sb lies on a 4-fold site of Ga, with 4 As at 2.66 to 2.68 Å.", "relaxation_energy_eV": {"HSE06": 0.19, "DD-r²SCAN": 0.14, "HISS": 0.18, "r²SCAN": 0.13}, "phonon_energy_meV": {"HSE06": 8, "DD-r²SCAN": 11, "HISS": 10, "r²SCAN": 11}, "Huang_Rhys_factor": {"HSE06": 21.0, "DD-r²SCAN": 12.0, "HISS": 17.0, "r²SCAN": 11.0}}, {"charge": 0, "net_spin_μB": 0, "structure_in_HSE06": "One Sb lies on a 4-fold site of Ga, with 4 As at 2.69 to 2.73 Å.", "relaxation_energy_eV": {"HSE06": 0.14, "DD-r²SCAN": 0.13, "HISS": 0.15, "r²SCAN": 0.11}, "phonon_energy_meV": {"HSE06": 9, "DD-r²SCAN": 11, "HISS": 10, "r²SCAN": 11}, "Huang_Rhys_factor": {"HSE06": 15.0, "DD-r²SCAN": 10.0, "HISS": 13.0, "r²SCAN": 9.1}}], "electron_capture": {"reaction": "Sb_Ga(+1) + e⁻ → Sb_Ga(0)", "centre": "attractive", "energy_released_eV": {"HSE06": 0.24, "DD-r²SCAN": 0.25, "HISS": 0.37, "r²SCAN": 0.1}, "barrier_on_the_curves_eV": {"HSE06": 0.03, "DD-r²SCAN": 0.03, "HISS": 0.14, "r²SCAN": 0.0}, "Marcus's_barrier_eV": {"HSE06": 0.01, "DD-r²SCAN": 0.02, "HISS": 0.07, "r²SCAN": 0.0}, "emitted_light_eV": {"HSE06": 0.1, "DD-r²SCAN": 0.12, "HISS": 0.22}, "its_width_at_0_K_eV": {"DD-r²SCAN": 0.09, "HISS": 0.09}, "absorbed_light_that_frees_the_carrier_eV": {"HSE06": 0.42, "DD-r²SCAN": 0.39, "HISS": 0.55, "r²SCAN": 0.22}, "direct_multiphonon_cross_section_at_300_K_cm²": {"HSE06": 1.4e-13, "DD-r²SCAN": 5.6e-14, "HISS": 4.7e-15, "r²SCAN": 7.1e-14}, "its_range_among_the_hybrids_in_decades": 1.5, "in_HSE06": {"coupling_eV_per_u½Å": 0.025, "coupling_taken_at": "Sb_Ga(0)", "Sommerfeld_factor_at_300_K": 3.2, "coefficient_at_300_K_cm³_per_s": 6.6e-06, "cross_section_cm²": {"150 K": 1.3e-13, "450 K": 1.2e-13}, "its_activation_energy_near_300_K_eV": 0.0}}, "hole_capture": {"reaction": "Sb_Ga(0) + h⁺ → Sb_Ga(+1)", "centre": "neutral", "energy_released_eV": {"HSE06": 1.11, "DD-r²SCAN": 1.1, "HISS": 1.35, "r²SCAN": 0.86}, "barrier_on_the_curves_eV": {"HSE06": 1.19, "DD-r²SCAN": 1.57, "HISS": 2.15, "r²SCAN": 0.93}, "Marcus's_barrier_eV": {"HSE06": 1.39, "DD-r²SCAN": 1.72, "HISS": 2.12, "r²SCAN": 1.16}, "emitted_light_eV": {"HSE06": 0.93, "DD-r²SCAN": 0.96, "HISS": 1.17, "r²SCAN": 0.73}, "its_width_at_0_K_eV": {"HSE06": 0.11, "DD-r²SCAN": 0.11, "HISS": 0.12, "r²SCAN": 0.1}, "absorbed_light_that_frees_the_carrier_eV": {"HSE06": 1.25, "DD-r²SCAN": 1.23, "HISS": 1.49}, "doubts_on_the_cross_section": "In HSE06 the capture releases over three times its relaxation energy, where one vibration gives far too little, and other routes usually take over.", "direct_multiphonon_cross_section_at_300_K_cm²": {"HSE06": "under 1e-24", "DD-r²SCAN": "under 1e-24", "HISS": "under 1e-24", "r²SCAN": "under 1e-24"}, "in_HSE06": {"coupling_eV_per_u½Å": 0.0019, "coupling_taken_at": "Sb_Ga(0)", "Sommerfeld_factor_at_300_K": 1.0}}, "agreement_between_methods": {"the_level_lies": {"in the gap's upper half": "HSE06, DD-r²SCAN, HISS and r²SCAN"}, "the_lower_barrier_on_the_curves_is": {"the electron's": "HSE06, DD-r²SCAN, HISS and r²SCAN"}, "the_electron's_capture_is": {"inverted": "HSE06, DD-r²SCAN and HISS", "not inverted": "r²SCAN"}, "the_hole's_capture_is": {"inverted": "HSE06, DD-r²SCAN, HISS and r²SCAN"}, "range_of_λ_among_the_hybrids_as_percent_of_its_mean": 19}, "atoms_in_HSE06": {"orbital_that_takes_the_carrier": "By Löwdin's projections at x = 0.5 and one k-point, which can make like atoms differ, it has 16% on Sb1 (mostly s), 16% on As3 (mostly p), 16% on As2 (mostly p) and 16% on As4 (mostly p), and 8% on the half of the atoms that is furthest from the defect.", "bonds_and_near_distances_that_change_most_Å_from_+1_to_0": ["As2–Sb1 2.681 → 2.730", "As3–Sb1 2.681 → 2.730", "As4–Sb1 2.682 → 2.730", "As2–Ga1 2.458 → 2.416", "Ga2–As3 2.458 → 2.416", "Ga3–As4 2.458 → 2.416"], "columns": "atom | place at x = 0, in Å from the defect's middle | move to x = 1, in Å | moments at x = 0 and 1, in μB | Bader charges likewise", "nearest_atoms": ["Sb1 | 0.00 0.00 0.00 | 0.12 -0.12 0.12 | 0.09 0.00 | 0.59 0.63", "As1 | -1.53 1.54 -1.53 | 0.10 -0.10 0.10 | 0.10 0.00 | -0.71 -0.74", "As2 | 1.53 -1.52 -1.59 | 0.02 -0.02 -0.12 | 0.16 0.00 | -0.71 -0.79", "As3 | -1.59 -1.52 1.53 | -0.12 -0.02 0.02 | 0.16 0.00 | -0.71 -0.79", "As4 | 1.52 1.59 1.52 | 0.02 0.12 0.02 | 0.16 0.00 | -0.71 -0.79", "Ga1 | 2.87 0.05 -2.92 | 0.02 -0.01 -0.04 | 0.01 0.00 | 0.81 0.82", "Ga2 | -2.92 0.05 2.87 | -0.04 -0.01 0.02 | 0.01 0.00 | 0.81 0.82", "Ga3 | -0.05 2.92 2.87 | 0.01 0.04 0.02 | 0.01 0.00 | 0.81 0.82"]}, "curves_in_HSE06": {"columns": "x | Q in u½Å | the cell's energy in eV above its own minimum, of Sb_Ga(+1) | of Sb_Ga(0). Brackets mark a point that the curve leaves out, as one charge's electrons are changing their state there or before it, and a dash one that wasn't obtained.", "points": ["-3.70 | -15.63 | 2.601 | (2.643)", "-2.80 | -11.85 | 1.418 | (1.637)", "-1.96 | -8.27 | 0.642 | 0.945", "-0.95 | -4.02 | 0.138 | 0.412", "0.00 | 0.00 | 0.000 | 0.123", "0.25 | 1.06 | 0.010 | 0.073", "0.50 | 2.11 | 0.039 | 0.035", "0.75 | 3.17 | 0.092 | 0.009", "1.00 | 4.23 | 0.170 | 0.000", "1.98 | 8.38 | 0.774 | 0.198", "2.66 | 11.23 | 1.487 | 0.633", "3.37 | 14.25 | 2.503 | 1.408", "4.14 | 17.49 | (3.852) | 2.589"]}, "host_crystal": {"primitive_cell_Å": ["2.8340 -2.8341 0.0000", "-2.8340 0.0000 -2.8340", "2.8340 2.8341 0.0000"], "supercell_matrix": [[3, 6, 3], [3, 0, 3], [3, 0, -3]], "nearest_image_Å": 17, "means_over_directions_in_r²SCAN": {"optical_permittivity": 11.67, "static_permittivity": 13.6, "mean_longitudinal_optical_phonon_meV": 36}, "masses_of_one_band_and_valley_in_HSE06": {"electron": {"density_of_states": 0.061, "harmonic_mean": 0.061}, "hole": {"density_of_states": 0.58, "harmonic_mean": 0.13}}}, "notes_on_the_results": {"notes_with_values_in_HSE06_unless_they_name_another_method": ["In this host bonds that should be equal can come out slightly unequal. "]}, "run_times": ["HSE06 relaxation and search for lower electronic states in our DFT code, 3 runs (216 atoms): 24 to 35 s each on one H100.", "HSE06 in our DFT code: both charges' relaxations, the points of both curves, and the searches for lower electronic states (216 atoms): 236 s on one H100.", "HSE06 relaxation of the perfect supercell, and band edges in the primitive cell, in our DFT code (216 atoms): 13 s on one H200.", "HSE06 electron–phonon couplings with the band edges in our DFT code (216 atoms): 176 s on one H100.", "DD-r²SCAN in our DFT code: both charges' relaxations, the points of both curves, and the searches for lower electronic states (216 atoms): 330 s on one H100.", "DD-r²SCAN relaxation of the perfect supercell, and band edges in the primitive cell, in our DFT code (216 atoms): 17 s on one H100.", "HISS in our DFT code: both charges' relaxations, the points of both curves, and the searches for lower electronic states (216 atoms): 299 s on one H100.", "HISS relaxation of the perfect supercell, and band edges in the primitive cell, in our DFT code (216 atoms): 24 s on one H100.", "r²SCAN in our DFT code: both charges' relaxations, the points of both curves, and the searches for lower electronic states (216 atoms): 2,146 s on 32 vCPUs (AMD EPYC 9755).", "r²SCAN relaxation of the perfect supercell, and band edges in the primitive cell, in our DFT code (216 atoms): 34 s on 32 vCPUs (AMD EPYC)."]}